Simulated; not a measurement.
{"formula": "Sr5Ag2In", "space_group": "I4/mcm", "property": "magnetic ground state among collinear orders", "method": {"name": "r²SCAN", "program": "dft", "known_error": "On metals with no moment on V to Ni or in an f shell in our tests, it told rightly whether a magnet has a net moment or is an antiferromagnet in 4 of 7, gave moments to 7 of 18 that have no magnetic order, and made weak magnets' moments several times too large. Its competing phases and elements may have used any of our builds. Put on one zero, their energies agreed within 0.13 meV per atom in nine of ten, but about one magnetic run in fifty ended in another state."}, "notes": ["The moments are spins alone, and a site's is that within a sphere whose radius is about 0.4 of its atom's shortest bond.", "The polarisation is averaged over about 0.1 eV."], "caution": "Some of these results are doubtful; see the notes after them.", "structure": {"cell": {"a": 8.601, "c": 15.881}, "sites": [["Sr", "4c", 0, 0, 0], ["Sr", "16l", 0.1718, 0.6718, 0.1426], ["Ag", "8h", 0.3826, 0.8826, 0], ["In", "4a", 0, 0, 0.25]], "relaxed_in": "r²SCAN", "starting_structure": "a calculated one from the Alexandria database"}, "values": {"magnetic_order": "ferromagnetic", "kind_of_order_is_decided_in_this_method": false, "net_moment_μB_per_formula_unit": 0.29, "magnetisation_T": 0.012, "site_moments_μB": {"In": -0.06}, "spin_polarisation_at_fermi_level_percent": 15}, "ground_state": {"method": "r²SCAN", "program": "dft", "energy_above_hull_meV_per_atom": 0}, "notes_on_the_results": {"notes": ["The magnetic order is undecided, since a rougher run with opposed spins, which are slight within the atomic spheres, ended near or below parallel spins and wasn't followed up. The values are for the lowest of the other states. DFT often gives a metal weak moments that the real one lacks, so this one's may not be real.", "No state is clearly lower than this one, of those found from seven collinear starts. One rougher run, whose opposed spins are slight within the atomic spheres, ended 3.1 meV per In above parallel spins, and isn't counted among the other states."]}}